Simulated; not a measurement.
{"formula": "LiAlBr4", "space_group": "P-42c", "property": "spin–orbit splittings at the band edges", "method": {"name": "r²SCAN with spin–orbit coupling", "program": "dft", "known_error": "In our tests on 11 semiconductors with no atom heavier than tellurium, r²SCAN's split-off energies were typically 5% under the measured ones (in Carrier and Wei, arXiv:cond-mat/0403409), while its gaps are usually too narrow, and its spin splittings have had only one test against measurement (Sakano et al., arXiv:1205.3005)."}, "notes": ["The bands, and so the gap, were made self-consistent with spin–orbit coupling, with no atom moved.", "The remaining notes are on the crystal's structure and ground state.", "The gap of a halide in r²SCAN+rVV10 is typically 25 to 35% too narrow, by our tests."], "values": {"r²SCAN_gap_without_the_coupling_eV": 5.05, "r²SCAN_gap_with_the_coupling_eV": 5.01, "valence_top_at": "M", "conduction_bottom_at": "Γ", "valence_spin_splitting_meV": 0, "valence_spin_splitting_coefficient_α_eV_Å": "under 0.05", "conduction_spin_splitting_meV": 0, "conduction_spin_splitting_coefficient_α_eV_Å": "under 0.05"}, "structure": {"cell": {"a": 5.775, "c": 10.724}, "sites": [["Li", "2e", 0, 0, 0], ["Al", "2b", 0.5, 0, 0.25], ["Br", "8n", 0.2413, 0.2736, 0.6282]], "relaxed_in": "r²SCAN+rVV10", "starting_structure": "a calculated one, made by putting other elements into a structure from the Materials Project or the Crystallography Open Database and relaxing it with the learned potential PET-OMat"}, "ground_state": {"method": "r²SCAN+rVV10", "program": "dft", "energy_above_hull_meV_per_atom": 7, "magnetic_order": "none"}, "notes_on_the_results": {"notes": ["Without the coupling, neither edge is a threefold level that lies clear of the other bands, so no split-off energy is given.", "Spins at the valence edge: the band's two branches lie within 1 meV of each other. Near M they have no splitting that is linear in k, or one with a coefficient under 0.05 eV Å. The fit gives about 0.024, which is too small to be resolved here.", "Spins at the conduction edge: the band's two branches lie within 1 meV of each other. Near Γ they have no splitting that is linear in k, or one with a coefficient under 0.05 eV Å. The fit gives about 0.019, which is too small to be resolved here.", "The remaining notes are on the crystal's structure and ground state.", "The crystal lies 7 meV per atom above another structure of this formula, one built by analogy with a form of LiGaBr₄, in space group P2_1/c."]}, "run_times": {"this_property": ["r²SCAN single point, 2 runs (12 atoms): 11 s (36 k-points) and 20 s (128 k-points) on 4 vCPUs (Intel Xeon).", "r²SCAN single point with band energies, 2 runs (12 atoms, 36 k-points): 16 s (bands at 12 k-points) and 26 s (bands at 42 k-points) on 4 vCPUs (Intel Xeon).", "r²SCAN+SOC single point with band energies (12 atoms, 36 k-points, with a search for the band edges over many further k-points): 22 s on 16 vCPUs (AMD EPYC).", "Together these used 11 vCPU-minutes."]}}